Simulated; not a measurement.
{"formula": "Cs2Sc2PaS6", "space_group": "C2/m", "property": "relaxed structure and formation energy", "method": {"name": "r²SCAN+rVV10", "program": "dft", "known_error": "On compounds of Pa to Cm in our tests, with or without rVV10, it missed over 50 measured formation enthalpies by 0.07 to 0.08 eV per atom and 147 volumes by 2.2% on average. Its competing phases and elements may have used any of our builds. Put on one zero, their energies agreed within 0.13 meV per atom in nine of ten, but about one magnetic run in fifty ended in another state."}, "notes": ["A learned potential took the relaxation's first steps, and DFT finished it. No distortion of lower symmetry was looked for, except any that an order of spins or orbitals brings, so the crystal may be unstable against one.", "The values with spin–orbit coupling rest on a further run, with no atom moved and the spins started along c. All the others leave it out. With Pa to Cm we haven't tested the coupling's effect on the formation energy against measurement, and it can differ much between functionals and between programs.", "The hull is built from a list of measured and predicted phases of these elements, in the same method. Most of those were relaxed by a learned potential and then loosely by DFT, which in a few left the potential's cell as it was.", "In our tests the cohesive energies of 22 transition metals missed by 0.4 eV per atom on average, and a compound carries its elements' errors in proportion.", "In our tests the cohesive energies of Th to Cm missed by up to 1 eV per atom.", "A label such as S1 counts that element's sites, in the structure's order.", "The formation energy is relative to bcc Cs, hcp Sc (ferromagnetic in r²SCAN+rVV10, unlike the real metal; the moments lower that metal by about 40 meV per Sc atom), tetragonal Pa and orthorhombic S₈.", "Our list of phases has no other structure of this formula, so none was compared.", "Few compounds of Pa have been made, so a missing competing phase is likelier than usual.", "A partly filled 5f shell has several states in r²SCAN, and a calculation can end in one that is up to 0.1 eV per atom above the lowest, with another gap and another ranking of the magnetic orders.", "The moments on protactinium are the spins alone, without the orbital moment, which opposes the spin and is usually as large or larger. The real moments on protactinium, and their order, may be quite different, or they may vanish.", "Protactinium has no stable isotope, so this crystal is radioactive.", "Its two gaps alone don't show whether spin–orbit coupling has inverted the bands.", "With spin–orbit coupling a gap in r²SCAN+rVV10 is usually too narrow, unless the bands are inverted, so it needn't be nearer the real one than the gap without.", "r²SCAN+rVV10 can choose the wrong magnetic order, or give one to a crystal that really has none."], "caution": "Some of these results are doubtful; see the notes after them.", "values": {"formation_energy_eV_per_atom": -2.006, "energy_above_hull_meV_per_atom": 9, "cohesive_energy_eV_per_atom": 5.22, "band_gap_eV": 0.28, "gap_is_direct": false, "least_direct_gap_eV": 0.33, "density_g_per_cm3": 4.07, "volume_Å3_per_atom": 28.9, "magnetic_order": "ferromagnetic", "kind_of_order_is_decided_in_this_method": false, "net_moment_μB_per_formula_unit": 1.0, "formation_energy_with_spin_orbit_eV_per_atom": -2.007, "band_gap_with_spin_orbit_eV": 0.17, "dimensions_of_bonding": 3, "is_polar": false, "nearest_neighbours_Å": {"Sc–S": 2.61, "Pa–S": 2.72, "Cs–S": 3.43}, "neighbours": {"Cs": "6 S (2 at 3.43 and 4 at 3.49 Å)", "Sc": "6 S (2 at 2.61 and 4 at 2.62 Å) [ScS₆ octahedron, angles 84 to 94°]", "Pa": "6 S (4 at 2.72 and 2 at 2.73 Å) [PaS₆ octahedron, angles 85 to 95°]", "S1": "2 Sc at 2.62 Å, 1 Pa at 2.73 Å and 2 Cs at 3.49 Å", "S2": "2 Sc at 2.61 and 2.62 Å, 1 Pa at 2.72 Å and 2 Cs at 3.43 and 3.49 Å"}, "shortest_distances_of_other_pairs_Å": {"Cs–Cs": 3.87, "Sc–Pa": 3.87, "Sc–Sc": 3.87}, "lowest_mixture_of_other_formulas": [{"formula": "Cs2Pa2S5", "space_group": "Cmce", "share_of_atoms": 0.409, "formation_energy_eV_per_atom": -1.855, "structure_is_from": "OQMD"}, {"formula": "CsSc3S5", "space_group": "Pnma", "share_of_atoms": 0.409, "formation_energy_eV_per_atom": -2.177, "structure_is_from": "OQMD"}, {"formula": "CsScS2", "space_group": "P6_3/mmc", "share_of_atoms": 0.182, "formation_energy_eV_per_atom": -2.014, "structure_is_by_analogy": true}], "energy_above_that_mixture_meV_per_atom": 9}, "structure": {"cell": {"a": 6.692, "b": 11.657, "c": 8.448, "beta": 105.24}, "sites": [["Cs", "4g", 0, 0.1659, 0], ["Sc", "4h", 0, 0.3334, 0.5], ["Pa", "2c", 0, 0, 0.5], ["S", "4i", 0.2887, 0, 0.3246], ["S", "8j", 0.2302, 0.1727, 0.6743]], "relaxed_in": "r²SCAN+rVV10", "before_relaxation": {"source": "a calculated one from the Alexandria database", "space_group": "C2/m", "cell": {"a": 6.711, "b": 11.679, "c": 8.547, "beta": 105.42}, "sites": [["Cs", "4g", 0, 0.1668, 0], ["Sc", "4h", 0, 0.3332, 0.5], ["Pa", "2c", 0, 0, 0.5], ["S", "4i", 0.2828, 0, 0.3265], ["S", "8j", 0.2284, 0.1703, 0.6731]]}}, "notes_on_the_results": {"notes": ["Through its 6 S, Sc shares edges with 3 Sc and 3 Pa. Through its 6 S, Pa shares edges with 6 Sc. That count leaves out Cs.", "The relaxed crystal is itself among the listed phases, one from Alexandria.", "The magnetic order is undecided, since the lowest states are too close to rank with confidence.", "The band gap is indirect, from Γ to the zone-boundary point k = (0.5, 0.5, −0.5). Both edges of the gap belong to the majority spin. The least direct gap within one spin lies at the zone-boundary point k = (0.5, 0.5, −0.5). r²SCAN puts the filled 5f levels of protactinium too high and the empty ones too low, so the real gap may be much wider than r²SCAN's. Here k is in the reciprocal axes of the conventional cell."]}, "run_times": {"relaxation_and_ground_state": ["The learned potential PET-MAD, first guess at the structure, which DFT may not use (11 atoms): 13 s on 4 vCPUs (AMD EPYC).", "r²SCAN+rVV10 single point, 6 runs (11 atoms): from 11 s (40 k-points, light settings) to 25 s (30 k-points, spin-polarised) on 4 vCPUs (Intel Xeon), summing to 1.9 min.", "r²SCAN+rVV10 single point, 11 runs (spin-polarised): from 9 s (22 atoms, 24 k-points, light settings) to 26 s (22 atoms, 72 k-points) on 16 vCPUs, summing to 3.1 min.", "r²SCAN+rVV10 relaxation (11 atoms, 75 k-points, spin-polarised, 5 steps): 14 s on 16 vCPUs (AMD EPYC).", "r²SCAN+rVV10 single point with band energies, 3 runs (11 atoms, spin-polarised): from 9 s (40 k-points, bands at 13 k-points) to 15 s (144 k-points, bands at 115 k-points) on 16 vCPUs (AMD EPYC), summing to 37 s.", "r²SCAN+rVV10+SOC single point with band energies, 2 runs (11 atoms, 40 k-points): 15 s (bands at 13 k-points) and 37 s (with a search for the band edges over many further k-points) on 16 vCPUs.", "Together these used 86 vCPU-minutes."]}}